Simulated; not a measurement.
{"formula": "La2CuPdO6", "space_group": "P2_1/c", "property": "altermagnetism and spin splitting", "method": {"name": "r²SCAN+U (U = 3 eV on Cu)", "program": "dft", "known_error": "Its classing of a given order agreed with a second analysis for all 137 antiferromagnets in our tests, so it is as sure as the calculated order and structure."}, "notes": ["In the calculated order, spins are opposed in all of the Cu–Cu pairs at 5.46 Å and in none at 5.50 Å. The real crystal's pattern can be another.", "The remaining notes are on the crystal's structure and ground state.", "In our tests on ten oxides and oxychlorides of divalent Cu, the gap in r²SCAN with a U missed measured ones by 0.4 eV on average, and was from 1.0 too narrow to 0.4 too wide.", "r²SCAN+U can choose the wrong magnetic order, or give one to a crystal that really has none.", "Where Cu is beyond divalent, the gap and the moments can be false: r²SCAN with a U gave both to LaCuO₃, whose films are paramagnetic metals (Wang et al., arXiv:2504.07369, 2025)."], "structure": {"cell": {"a": 5.462, "b": 5.496, "c": 9.961, "beta": 123.91}, "sites": [["La", "4e", 0.2603, 0.0416, 0.7485], ["Cu", "2a", 0, 0, 0], ["Pd", "2d", 0.5, 0, 0.5], ["O", "4e", 0.1834, 0.0103, 0.2623], ["O", "4e", 0.2536, 0.7106, 0.0466], ["O", "4e", 0.3365, 0.2076, 0.0473]], "relaxed_in": "r²SCAN+U (U = 3 eV on Cu)", "starting_structure": "a calculated one from the Alexandria database"}, "values": {"is_altermagnet": false, "largest_spin_moment_within_a_sphere_μB": 0.66, "best_other_order_less_best_altermagnet_meV_per_magnetic_atom": -11}, "ground_state": {"method": "r²SCAN+U", "program": "dft", "energy_above_hull_meV_per_atom": 0, "magnetic_order": "antiferromagnetic"}, "notes_on_the_results": {"notes": ["It isn't an altermagnet, since a translation takes one spin's atoms to the other's, which makes the two spins' bands the same at every k-point. Of the orders that were searched, the best altermagnet lies 11 meV per Cu higher. That compares the best order of each sort on the structure and k-points of the search's rougher runs, and so leaves out what each gains by relaxing."]}}